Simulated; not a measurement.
{"fragment": "H2", "formula": "H2", "face": "δ-Ni₂Si(100)", "about": "Part of a network of reactions for the thermal atomic layer deposition of Ni2Si on itself. The slab was cut from the crystal at rev-vdW-DF2's lattice (a = 5.016, b = 3.715, c = 7.040 Å), and is 6.9 Å thick, with its lowest 44% of atoms held and Ni outermost. In rev-vdW-DF2 it had the lowest surface energy, by only 1 to 3%, of 57 endings of 9 low-index faces that aren't polar, each in its smallest cell, at chemical potentials midway between those of the film's equilibria with its two neighbouring solids. In rev-vdW-DF2's tests of this slab with Cl, CO and an adatom, a finer k-mesh than the energies' moved an energy of adsorption by up to 0.007 eV (0.5%), a wider cell (where the site was the same) by 0.009 eV (0.7%), and more held layers by 0.07 eV (5.0%), where the percentages are of those energies' mean size. The film is taken to be this form of the crystal, though it may grow in another, or be amorphous.", "method": "Plane-wave PAW DFT. rev-vdW-DF2 made the structures and vibrations, from starts that learned potentials proposed, and r²SCAN+rVV10, optB88-vdW and RPBE are single points on those structures. optB88-vdW is close kin to rev-vdW-DF2, so their agreement shows little, and RPBE has no dispersion, so it binds large fragments too weakly. A star marks what is adsorbed. Each fragment is alone in its cell on a clean face, where a film that grows is crowded and rough. Energies are electronic, with no zero-point energy unless they say so. The slab is Ni48Si24, with its lowest 32 atoms held, in a cell of 1.05 nm² by 22.5 Å, with a dipole correction. Its k-mesh is 2×2 shifted for structures and 3×3 for energies, which are extrapolated from a Gaussian smearing of 0.2 eV. Each energy had a search for lower electronic states. rev-vdW-DF2's also tested for a magnet, and the other methods have spin only where it found one. Free molecules and solids were relaxed in rev-vdW-DF2 too, in cells and meshes of their own, and each method has one cutoff for them and the slab. Atoms count as bonded within 1.22 times the sum of their covalent radii plus 0.1 Å, and hollows of different stacking aren't told apart. Wavenumbers are with the slab held still, so by the reduced mass the stretch of a bond to one of its atoms is too low, by up to about half where that atom is much the lighter.", "search": "The learned potential PET-MAD relaxed 40 starts, which were made by bringing the free molecule down onto the face, and as that could put its centre on the slab, 24 more that were docked. It then tried 16 changes to the lowest. Another learned potential relaxed 48 more starts. DFT relaxed 3 of the proposed structures.", "known_errors": ["Against 9 binding energies of H, O and small molecules on Ru, Rh and Ir, derived from measurements, the mean absolute error was 0.33 eV (29% of the mean size) in rev-vdW-DF2, 0.49 (43%) in r²SCAN+rVV10, 0.33 (29%) in optB88-vdW and 0.29 (25%) in RPBE. In rev-vdW-DF2, all of them were too strong. RPBE's error is mostly that of NH₃ and two alkanes, which it binds too weakly or not at all. In rev-vdW-DF2, 7 differences between them of over 0.2 eV (0.61 on average) were 25% off, and 100% had the right sign. So rev-vdW-DF2 missed our pass mark (0.2 eV and 25%, with differences under 50% off and 85% right in sign). Trends between faces are barely tested. No measured case had a halogen, a precursor or a large ligand, or was on Mo or a compound.", "A random 75 early fragments were searched again, about three times as hard and from another seed. In rev-vdW-DF2 that found a state over 0.1 eV lower (3% of a mean formation energy) in 6 of them, by at most 0.8 eV. The larger ones among them had had about 50 to 65 starts on PET-MAD, where later ones have 112."], "adsorption_energy_eV": {"reaction": "H2(g) → H2*", "rev-vdW-DF2": -0.58, "r²SCAN+rVV10": -0.73, "optB88-vdW": -0.52, "RPBE": -0.37, "range": "0.36 eV, 65% of their mean size (0.21 eV without RPBE)", "signs": "agree"}, "desorption": {"about": "Whole, by detailed balance with an ideal gas, assuming that every collision sticks with no barrier, on 15 sites a nm². It may react sooner. The adsorbate's atoms vibrate harmonically on a rigid slab, with imaginary modes and those under 50 cm⁻¹ raised to that, which understates the entropy of what is loosely bound.", "°C": [200, 300, 400], "rev-vdW-DF2_zero_point_change_on_adsorbing_eV": 0.12, "free_energy_of_adsorption_at_10_Pa_eV": {"rev-vdW-DF2": [0.4, 0.59, 0.79], "r²SCAN+rVV10": [0.25, 0.44, 0.64], "optB88-vdW": [0.47, 0.66, 0.85], "RPBE": [0.61, 0.8, 0.99]}, "log10_rate_constant_per_s": {"rev-vdW-DF2": [9.0, 9.9, 10.6], "r²SCAN+rVV10": [7.4, 8.6, 9.5], "optB88-vdW": [9.7, 10.5, 11.1], "RPBE": [11.2, 11.8, 12.1], "range": [3.8, 3.2, 2.6], "range_without_RPBE": [2.3, 1.9, 1.6]}}, "in_rev-vdW-DF2": {"bonded": "H to 1 Ni (×2)", "bonds_to_the_slab_Å": {"H1–Ni(s)": [1.64], "H2–Ni(s)": [1.64]}, "own_bonds_Å": {"H1–H2": 0.84}, "bader_charge_e": -0.02, "bader_charges_e": {"H1": -0.01, "H2": -0.01}, "work_function_eV": {"clean": 4.95, "with_it": 4.75}, "d_band_centre_of_the_bonded_atoms_when_clean_eV": -1.33, "largest_move_of_a_slab_atom_Å": 0.08, "wavenumbers_cm-1": "196 298 304 942 1499 3011", "structure_Å": "H1 0.00 0.00 1.67; H2 -0.59 -0.61 1.65; Ni(s) -0.27 -0.27 0.08"}, "run_times": ["a search for a fragment's poses with the learned potential PET-MAD (74 atoms): 314 s on 16 vCPUs (AMD EPYC).", "relaxations with a learned potential, and not DFT (74 atoms): 7 s on one shared H100.", "rev-vdW-DF2 relaxation of a slab, 4 runs (72 to 74 atoms): 23 to 135 s each on 16 vCPUs (AMD EPYC).", "rev-vdW-DF2 single point on a slab, with a search for lower electronic states, 3 runs (72 to 74 atoms): 21 to 264 s each on 16 vCPUs (AMD EPYC).", "r²SCAN+rVV10 single point on a slab, with a search for lower electronic states, 2 runs (72 to 74 atoms): 89 to 91 s each on 16 vCPUs (AMD EPYC).", "optB88-vdW single point on a slab, with a search for lower electronic states, 2 runs (72 to 74 atoms): 32 to 37 s each on 16 vCPUs (AMD EPYC).", "RPBE single point on a slab, with a search for lower electronic states, 2 runs (72 to 74 atoms): 26 to 28 s each on 16 vCPUs (AMD EPYC).", "rev-vdW-DF2 force constants of an adsorbate by finite differences in the DFT code (74 atoms): 193 s on 16 vCPUs (AMD EPYC)."]}